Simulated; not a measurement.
{"formula": "Mo2Te3Se", "space_group": "P3m1", "property": "electric field gradients and quadrupole couplings", "method": {"name": "r²SCAN+rVV10", "program": "dft", "known_error": "In our tests on 74 crystals, 83 quadrupole couplings of various elements lay typically 10% from the measured ones, and within 25% four times in five, though small ones can be far off."}, "notes": ["The gradients are for atoms at rest. Vzz is the tensor's principal value of largest size. A coupling is the size of eQVzz/h, for the isotope's tabulated quadrupole moment Q (Stone, IAEA, INDC(NDS)-0833, 2021). A site's number counts its element's sites in the structure's order.", "Spin–orbit coupling is left out, which can move the gradients at and beside Te. In our tests it moved some heavy elements' by next to nothing, and Bi's in Bi₂Se₃ by over half.", "The remaining notes are on the crystal's structure and ground state.", "Without spin–orbit coupling, a narrow gap in r²SCAN+rVV10 of a compound of Sb, Te, Hg or Tl can be too wide as well as too narrow."], "caution": "The crystal's structure or ground state is in some doubt; see the notes after the results.", "values": {"sites": {"Mo1": {"Vzz_1e21_V_per_m2": -7.5, "asymmetry": 0.0, "Vzz_axis": "along c", "isotope": "95Mo", "quadrupole_coupling_size_MHz": 3.99, "highest_NQR_line_MHz": 1.2}, "Mo2": {"Vzz_1e21_V_per_m2": -5.97, "asymmetry": 0.0, "Vzz_axis": "along c", "isotope": "95Mo", "quadrupole_coupling_size_MHz": 3.18, "highest_NQR_line_MHz": 0.953}, "Te1": {"Vzz_1e21_V_per_m2": -20.1, "asymmetry": 0.0}, "Te2": {"Vzz_1e21_V_per_m2": -19.0, "asymmetry": 0.0}, "Te3": {"Vzz_1e21_V_per_m2": -21.5, "asymmetry": 0.0}, "Se": {"Vzz_1e21_V_per_m2": -9.71, "asymmetry": 0.0}}}, "structure": {"cell": {"a": 3.481, "c": 13.903}, "sites": [["Mo", "1a", 0, 0, 0], ["Mo", "1b", "1/3", "2/3", 0.4844], ["Te", "1a", 0, 0, 0.3535], ["Te", "1a", 0, 0, 0.6149], ["Te", "1b", "1/3", "2/3", 0.8683], ["Se", "1b", "1/3", "2/3", 0.114]], "relaxed_in": "r²SCAN+rVV10", "starting_structure": "a calculated one from the Materials Project"}, "ground_state": {"method": "r²SCAN+rVV10", "program": "dft", "energy_above_hull_meV_per_atom": 21, "magnetic_order": "none"}, "notes_on_the_results": {"notes": ["By Löwdin's projections, Mo1's d orbitals hold 5.32 electrons, and dxy + dx²−y² − (dxz + dyz)/2 − dz² is −0.02, with z along the axis of Vzz; Mo2's d orbitals hold 5.48 electrons, and dxy + dx²−y² − (dxz + dyz)/2 − dz² is +0.02, with z along the axis of Vzz. These counts move charge from anions to cations, so they compare only between sites with like neighbours, and to about 0.03 electron. A positive imbalance makes Vzz more positive, but uneven p orbitals, which aren't counted, often outweigh it.", "The remaining notes are on the crystal's structure and ground state.", "Learned potentials relaxed some other structures of this formula and put them higher, and DFT didn't calculate them, so one may still be lower."]}, "run_times": {"this_property": ["r²SCAN+rVV10 single point with electric field gradients (6 atoms, 324 k-points): 17 s on 4 vCPUs (AMD EPYC).", "r²SCAN+rVV10 single point (6 atoms, 324 k-points): 24 s on 4 vCPUs (AMD EPYC).", "Together these used 2.7 vCPU-minutes."]}}